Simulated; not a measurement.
{"formula": "La3Mg7Rh4", "space_group": "C2/m", "property": "relaxed structure and formation energy", "method": {"name": "r²SCAN", "program": "dft", "known_error": "On alloys and other crystals with few anions or none in our tests, it missed measured formation enthalpies by 0.05 eV per atom and volumes by 1.5% on average. Its competing phases and elements may have used any of our builds. Put on one zero, their energies agreed within 0.13 meV per atom in nine of ten, but about one magnetic run in fifty ended in another state."}, "notes": ["A learned potential took the relaxation's first steps, and DFT finished it. No distortion of lower symmetry was looked for, except any that an order of spins or orbitals brings, so the crystal may be unstable against one.", "The hull is built from a list of measured and predicted phases of these elements, in the same method. Most of those were relaxed by a learned potential and then loosely by DFT, which in a few left the potential's cell as it was.", "In our tests the cohesive energies of 22 transition metals missed by 0.4 eV per atom on average, and a compound carries its elements' errors in proportion.", "The states at the Fermi level are averaged over about 0.1 eV.", "A label such as La1 counts that element's sites, in the structure's order.", "The formation energy is relative to double hcp La, hcp Mg and fcc Rh.", "Our list of phases has no other structure of this formula, so none was compared."], "values": {"formation_energy_eV_per_atom": -0.473, "energy_above_hull_meV_per_atom": 30, "cohesive_energy_eV_per_atom": 3.73, "band_gap_eV": 0.0, "states_at_fermi_level_per_eV_per_atom": 0.46, "unenhanced_sommerfeld_coefficient_mJ_per_K2_per_mol_of_atoms": 1.09, "density_g_per_cm3": 5.46, "volume_Å3_per_atom": 21.69, "magnetic_order": "none", "dimensions_of_bonding": 3, "is_polar": false, "nearest_neighbours_Å": {"Mg–Rh": 2.67, "La–Rh": 2.9}, "neighbours": {"La1": "6 Rh (2 at 3.34 and 4 at 3.37 Å) and 10 Mg (4 at 3.56, 4 at 3.62 and 2 at 3.81 Å)", "La2": "4 Rh (2 at 2.90 and 2 at 3.04 Å) and 9 Mg at 3.23 to 3.56 Å", "Mg1": "2 Rh at 2.72 Å (180° apart), 6 Mg (4 at 3.20 and 2 at 3.23 Å) and 4 La at 3.48 Å [distorted cuboctahedron]", "Mg2": "3 Rh (2 at 2.76 and 1 at 2.83 Å), 5 Mg (2 at 2.97, 2 at 3.04 and 1 at 3.23 Å) and 4 La (1 at 3.28, 2 at 3.56 and 1 at 3.81 Å) [1 more Rh at 3.71 Å]", "Mg3": "4 Rh (2 at 2.75, 1 at 2.82 and 1 at 2.90 Å), 3 Mg (1 at 2.96 and 2 at 3.18 Å) and 5 La (2 at 3.23, 1 at 3.25 and 2 at 3.56 Å)", "Mg4": "3 Rh (2 at 2.67 and 1 at 2.68 Å), 5 Mg (1 at 2.96, 2 at 2.97 and 2 at 3.20 Å) and 3 La (1 at 3.45 and 2 at 3.62 Å)", "Rh1": "6 Mg at 2.67 to 2.90 Å and 3 La (2 at 3.04 and 1 at 3.34 Å)", "Rh2": "5 Mg at 2.68 to 2.83 Å and 4 La (2 at 2.90 and 2 at 3.37 Å)"}, "lowest_mixture_of_other_formulas": [{"formula": "LaMgRh", "space_group": "Pnma", "share_of_atoms": 0.643, "formation_energy_eV_per_atom": -0.62, "structure_is_from": "the Materials Project"}, {"formula": "Mg44Rh7", "space_group": "F-43m", "share_of_atoms": 0.243, "formation_energy_eV_per_atom": -0.228, "structure_is_from": "the Materials Project"}, {"formula": "Mg2Rh", "space_group": "I4/mmm", "share_of_atoms": 0.114, "formation_energy_eV_per_atom": -0.429, "structure_is_from": "the Materials Project"}], "energy_above_that_mixture_meV_per_atom": 30}, "structure": {"cell": {"a": 16.227, "b": 4.222, "c": 10.668, "beta": 123.79}, "sites": [["La", "2a", 0, 0, 0], ["La", "4i", 0.2991, 0, 0.2791], ["Mg", "2c", 0, 0, 0.5], ["Mg", "4i", 0.1691, 0, 0.4287], ["Mg", "4i", 0.3208, 0, 0.9937], ["Mg", "4i", 0.4851, 0, 0.7126], ["Rh", "4i", 0.1062, 0, 0.8067], ["Rh", "4i", 0.3291, 0, 0.7363]], "relaxed_in": "r²SCAN", "before_relaxation": {"source": "a calculated one from the Alexandria database", "space_group": "C2/m", "cell": {"a": 16.328, "b": 4.253, "c": 10.674, "beta": 124.12}, "sites": [["La", "2a", 0, 0, 0], ["La", "4i", 0.3, 0, 0.2807], ["Mg", "2c", 0, 0, 0.5], ["Mg", "4i", 0.169, 0, 0.4288], ["Mg", "4i", 0.3208, 0, 0.9923], ["Mg", "4i", 0.4856, 0, 0.7119], ["Rh", "4i", 0.1068, 0, 0.808], ["Rh", "4i", 0.3316, 0, 0.7385]]}}, "notes_on_the_results": {"notes": ["The relaxed crystal is itself among the listed phases, one from Alexandria.", "No lower state came from starting with parallel spins."]}, "run_times": {"relaxation_and_ground_state": ["The learned potential PET-MAD, first guess at the structure, which DFT may not use (14 atoms): 12 s on 4 vCPUs (AMD EPYC).", "r²SCAN single point, 4 runs (14 atoms): from 13 s (36 k-points, spin-polarised) to 30 s (324 k-points) on 4 vCPUs (AMD EPYC), summing to 87 s.", "r²SCAN single point (14 atoms, 120 k-points, spin-polarised, light settings): 10 s on 16 vCPUs (AMD EPYC).", "r²SCAN relaxation (14 atoms, 135 k-points, 5 steps): 41 s on 4 vCPUs (Intel Xeon 6975P-C).", "r²SCAN single point with band energies (14 atoms, 160 k-points, bands at 225 k-points): 80 s on 4 vCPUs (Intel Xeon 6975P-C).", "Together these used 17 vCPU-minutes."]}}